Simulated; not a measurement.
{"formula": "Li8N2Te", "space_group": "I4_1md", "property": "point defect", "of": {"defect": "interstitial H"}, "method": {"name": "DD-RSH-CAM supercell at one k-point, with the atoms held where r²SCAN left them after a search in PBEsol, and corrected for its size", "program": "VASP 6.6.1, with our DFT code for the band gap and the permittivities, and pydefect 0.10.1 for the correction", "known_error": "Hydrogen's levels were 0.13 eV from measured ones on average in eight semiconductors, though in wide gaps it came out deep where a shallow state is also seen."}, "notes": ["Charges from +1 to −1 were calculated, in a supercell of 88 atoms whose images lie 10.1 Å apart. There, at one mean-value k-point, away from Γ, VASP relaxed eleven defect structures with PBEsol, and then, with r²SCAN, the best at each charge that the defect held. A relaxation stops, often at its first step in the second functional, once it is predicted to gain under 4 meV more in the first or 8 meV in the second, and that gain is counted. One that runs out of steps may have up to 50 meV left. The size correction (after Kumagai and Oba) uses a static permittivity of 14.9 to 15.2 by axis.", "Only its likeliest places were calculated, so a lower one may have been missed. Only the nearest neighbours are listed, so longer bonds may be left out.", "The remaining notes are on the crystal's structure and ground state.", "The gap in r²SCAN is typically 20 to 30% too narrow, by our tests."], "caution": "Some of these results are doubtful; see the notes after them.", "structure": {"cell": {"a": 7.167, "c": 10.191}, "sites": [["Li", "4a", 0, 0, 0], ["Li", "4a", 0, 0, 0.4178], ["Li", "8b", 0, 0.1542, 0.1845], ["Li", "16c", 0.1861, 0.2456, 0.5476], ["N", "8b", 0, 0.269, 0.3759], ["Te", "4a", 0, 0, 0.7296]], "relaxed_in": "r²SCAN", "starting_structure": "a calculated one from the Materials Project"}, "values": {"host_band_gap_eV": 3.98, "stable_charges": null, "transition_levels": [{"charges": "+1/-1", "above_valence_band_eV": null, "below_conduction_band_eV": null}]}, "ground_state": {"method": "r²SCAN", "program": "our DFT code", "energy_above_hull_meV_per_atom": 0, "magnetic_order": "none"}, "notes_on_the_results": {"notes": ["VASP then ran DD-RSH-CAM on two of the defect's structures and on the perfect cell, with the atoms held. Those are the states that were stable in r²SCAN or might become so, and the hybrid hasn't tested any other charge. The valence-band top is the perfect cell's highest level, moved by r²SCAN's step from its k-point to the true top, and the gap of 4.0 eV is DD-RSH-CAM's by our DFT code. These values leave out spin–orbit coupling, which narrows the ground state's gap by 0.04 eV. DD-RSH-CAM's share of exact exchange falls from 100% at short range to 18% at long range, which is the inverse of the crystal's electronic permittivity, and is half way between at 0.4 Å.", "As the Fermi level rises through the gap, the defect's charge seems to go from +1 to −1. (+1/−1) isn't settled: at a charge of 0, the search for a trapped electron found only one that has at most a quarter of its orbital on any one atom, and whose depth this method can't give. Such a carrier can still be a small polaron that one atom shares with its neighbours. By r²SCAN or r²SCAN+rVV10, with the self-interaction taken out, most that we examined had over two thirds of their orbital on seven atoms. Whatever that state's energy, the charges +1 and −1 cross 2.86 eV above the valence-band top and 1.12 eV below the conduction-band bottom, so the donor level is at least that deep. The charge of −1 may not be stable at all, since the state at a charge of 0 may lie lower.", "Counting from the valence-band top, the study from r²SCAN's energies, in HSE06's gap of 3.4 eV, has (+1/−1) unsettled at 2.36 eV.", "At a charge of +1, it has 1 N at 1.04 Å, and 2 Li atoms have moved 0.8 to 1.0 Å off their sites. At a charge of −1, it has 4 Li at 1.67 to 1.80 Å."]}, "run_times": {"this_property": ["Our DFT code, r²SCAN DFPT permittivity and Born charges with their ground state (22 atoms, 75 k-points, further k-points of its own for the field's response): 12 s on 16 vCPUs (AMD EPYC).", "Our DFT code, RPA@r²SCAN dielectric matrix at one q-point with its ground state (22 atoms, 4 k-points, 1,092 empty bands, 150 eV screening cutoff): 31 s on 16 vCPUs (Intel Xeon).", "Our DFT code, DD-RSH-CAM single point (22 atoms, 75 k-points): 44 s on 16 vCPUs (AMD EPYC).", "Our DFT code, DD-RSH-CAM's screened stand-in single point with band energies (22 atoms, 75 k-points, bands at 4 k-points): 86 s on 16 vCPUs (AMD EPYC).", "Our DFT code, r²SCAN single point (22 atoms, 75 k-points): 12 s on 4 vCPUs (AMD EPYC).", "Our DFT code, HSE06 single point with band energies (22 atoms, 75 k-points, bands at 4 k-points): 1.8 min on 16 vCPUs (AMD EPYC).", "Our DFT code, r²SCAN single point with band energies (22 atoms, 75 k-points, bands at 4 k-points): 11 s on 4 vCPUs (AMD EPYC).", "Our DFT code, r²SCAN DFPT Γ-point phonons, permittivity and Born charges with their ground state (22 atoms, 75 k-points, further k-points of its own for the field's response): 39 s on 16 vCPUs (AMD EPYC).", "pydefect, finite-size charge corrections, 19 runs: 2 to 7 s each on 4 vCPUs (AMD EPYC), summing to 60 s.", "Its runs, timed or not, include those on the perfect crystal, and the semilocal search for the defect's structures."]}}